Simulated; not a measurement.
{"formula": "BrCl", "space_group": "Cmcm", "property": "second-order optical susceptibility", "method": {"name": "the symmetry of the structure as r²SCAN+rVV10 relaxed it, within 0.03 Å", "program": "dft", "known_error": "It is exact for that structure, but the relaxation can lose a weak distortion, and can't find one that the starting structure's symmetry forbids."}, "notes": ["The remaining notes are on the crystal's structure and ground state.", "The gap of a halide in r²SCAN+rVV10 is typically 25 to 35% too narrow, by our tests."], "values": {"powder_d_pm_per_V": 0.0, "largest_d_with_pump_and_harmonic_polarised_alike_pm_per_V": 0.0}, "structure": {"cell": {"a": 6.391, "b": 4.568, "c": 7.703}, "sites": [["Br", "4a", 0, 0, 0], ["Cl", "4c", 0, 0.3131, 0.25]], "relaxed_in": "r²SCAN+rVV10", "starting_structure": "a calculated one from the Materials Project"}, "ground_state": {"method": "r²SCAN+rVV10", "program": "dft", "energy_above_hull_meV_per_atom": 0, "magnetic_order": "none"}, "notes_on_the_results": {"notes": ["It is zero, since the crystal has an inversion centre.", "The remaining notes are on the crystal's structure and ground state.", "The crystal's relaxation began in space group Cmc2_1 with 4 atoms in the primitive cell, and ended within 0.03 Å of the higher symmetry of space group Cmcm."]}}